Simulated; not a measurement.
{"formula": "CdSiP2", "space_group": "I-42d", "property": "the band gap as a Kohn–Sham gap plus an explicit derivative discontinuity", "method": {"name": "the GLLB-SC potential, starting from the crystal as relaxed in r²SCAN", "program": "GPAW 26.7.0", "run_in": "GLLB-SC", "in_general": "Kuisma and colleagues' potential (2010) models exact exchange, and jumps when an electron is added. It runs self-consistently on the ground state's structure, in any antiferromagnetic order, without spin–orbit coupling. Against measured gaps (Tran and Blaha's list, 2017), at measured cells, ours err by 0.35 eV without bias for 29 common s–p semiconductors. They average 0.8 eV too high for 19 wide-gap insulators, and 0.9 too low for four copper(I) compounds. GPAW gives the levels and the discontinuity, and our own scripts find the band edges. Any check in JDFTx uses pseudopotentials from an atomic solver of our own, since it can't read GPAW's files."}, "values": {"band_gap_in_GLLB-SC_in_eV": 2.35, "excess_of_the_least_direct_gap_over_the_band_gap_in_GLLB-SC_in_eV": 0}, "structure": {"cell": {"a": 5.696, "c": 10.476}, "sites": [["Cd", "4a", 0, 0, 0], ["Si", "4b", 0, 0, 0.5], ["P", "8d", 0.2963, 0.25, 0.125]], "relaxed_in": "r²SCAN", "starting_structure": "a calculated one from the Open Quantum Materials Database"}, "notes_on_the_results": {"notes": ["Band gap in GLLB-SC, by GPAW, on the structure that r²SCAN gave: 2.35 eV, direct, at Γ.", "The Kohn–Sham levels lie 1.61 eV apart, and the derivative discontinuity raises the empty ones by 0.75 eV.", "Band gap in r²SCAN itself, by our DFT code in the ground state: 1.60 eV, direct, at Γ."]}, "run_times": {"this_calculation": ["GPAW, GLLB-SC ground state and band-edge search (8 atoms, 75 k-points): 67 s on 16 vCPUs (AMD EPYC)."]}}